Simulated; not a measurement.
{"formula": "WO3", "space_group": "P2_1/c", "property": "electronic permittivity and Born charges", "method": {"name": "HSE06 perturbation theory, with the ions held, on the structure from r²SCAN", "program": "dft", "known_error": "In our tests of HSE06 on 19 crystals without moments, the electronic permittivity was typically 2% from the measured one, and at worst 35% too low."}, "notes": ["The indices and the reflectance, at normal incidence, hold well below the gap and above the vibrations, and the polarisability is by Clausius and Mossotti's relation. A single permittivity is a mean over directions, and the single index and the reflectance follow from the mean electronic permittivity. The principal indices are listed lowest first, and the birefringence is their spread.", "Tensors have x along a and y in the plane of a and b, and a Born tensor is that of the atom at its site's listed position, with a row for each direction of the field. An element's sites are numbered in the structure's order.", "The structure's stability wasn't tested in HSE06.", "The values leave out spin–orbit coupling.", "The remaining notes are on the crystal's structure and ground state.", "The gap in r²SCAN is typically 20 to 30% too narrow, by our tests."], "caution": "The crystal's structure or ground state is in some doubt; see the notes after the results.", "values": {"electronic_permittivity": 4.8, "refractive_index": 2.19, "principal_refractive_indices": [2.103, 2.135, 2.329], "birefringence": 0.226, "reflectance_below_the_gap": 0.139, "electronic_polarisability_Å3_per_formula_unit": 7.31, "electronic_permittivity_tensor": [[4.43, 0, -0.06], [0, 4.56, 0], [-0.06, 0, 5.42]], "born_charges_e": [{"site": "W", "mean": 8.62, "tensor": [[7.74, 0.25, -0.15], [0.7, 7.99, 0.74], [-0.18, -0.98, 10.13]]}, {"site": "O1", "mean": -3.3, "tensor": [[-1.12, 0.02, 0.15], [0.01, -1.2, 0.47], [0.11, 0.9, -7.59]]}, {"site": "O2", "mean": -2.7, "tensor": [[-1.02, 0.42, -0.03], [0.62, -5.77, 0.25], [-0.03, 0.11, -1.3]]}, {"site": "O3", "mean": -2.62, "tensor": [[-5.6, 0.19, 0.04], [0.55, -1.01, 0.06], [0.1, -0.15, -1.24]]}]}, "measured": ["Measured on WO3 (phase not stated): electronic permittivity 5 (298 K, evaporated film).", "Measured on WO3 (amorphous): refractive index 2.19 (film, at 550 nm, sputtered without substrate bias, low packing density).", "Measured on WO3 (phase not stated): refractive index 2.27 (film, at 550 nm, sputtered at -150 V substrate bias, weakly crystalline).", "Measured on WO3 (phase not stated): refractive index 2 (at 2000 nm, probably evaporated film)."], "structure": {"cell": {"a": 3.879, "b": 7.634, "c": 7.402, "beta": 89.95}, "sites": [["W", "4e", 0.0525, 0.2189, 0.2511], ["O", "4e", -0.0016, 0.2849, 1.0018], ["O", "4e", 0.0054, 0.5094, 0.7144], ["O", "4e", 0.4937, 0.7378, 0.2504]], "relaxed_in": "r²SCAN", "starting_structure": "a calculated one from the Materials Project"}, "ground_state": {"method": "r²SCAN", "program": "dft", "energy_above_hull_meV_per_atom": 5, "magnetic_order": "none"}, "notes_on_the_results": {"notes": ["The field's k-mesh was a little too coarse. So the response is corrected by two thirds of the change that r²SCAN shows from that mesh to a converged one, since HSE06's electronic permittivity changed by about that share in our tests. Uncorrected, its mean is 4.74.", "The remaining notes are on the crystal's structure and ground state.", "The crystal lies 5 meV per atom above another structure of this formula, a measured one (COD 2106293) in space group P-1."]}, "run_times": {"this_property": ["HSE06 single point (16 atoms, 24 k-points): 27 s on 16 vCPUs (AMD EPYC).", "HSE06 DFPT permittivity and Born charges with their ground state (16 atoms, 24 k-points): 7.8 min on 16 vCPUs (AMD EPYC).", "r²SCAN DFPT permittivity and Born charges with their ground state, 2 runs (16 atoms): 25 s (24 k-points) and 89 s (72 k-points, 360-point k-mesh for the field's response in a reduced basis) on 16 vCPUs (AMD EPYC).", "Together these used 2.7 vCPU-hours."]}}